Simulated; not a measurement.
{"formula": "KAuS5", "space_group": "Ibam", "property": "surface energy and band edges", "of": {"face": "(1 1 0)", "termination": "2 S, with half a plane of K at 0.19 Å and S at 0.82 Å beneath it as cut"}, "method": {"name": "r²SCAN on a slab, with HSE06 for the band edges that are marked so", "program": "dft", "known_error": "In our tests on ten faces, ionisation energies were on average 0.4 eV off in HSE06 and 0.8 in r²SCAN, and up to 1.1 and 1.7 too low (MgO), and seven faces' affinities 0.3 and 0.4 eV off on average, and up to 0.9 and 1.2; the surface energy is untested."}, "notes": ["The cut isn't flat, but goes round some atoms.", "The cut breaks 11.2 K–S (3.34 to 3.56 Å) bonds per nm², for the two new faces together.", "The slab is bare and stoichiometric. A learned potential (PET-OMat) chose its cut and starting positions, from which r²SCAN relaxed it, with its middle held. A reconstruction may have been missed.", "The values leave out spin–orbit coupling.", "The remaining notes are on the crystal's structure and ground state.", "The gap in r²SCAN is typically 20 to 30% too narrow, by our tests."], "caution": "Some of these results are doubtful; see the notes after them.", "structure": {"cell": {"a": 8.463, "b": 10.869, "c": 15.601}, "sites": [["K", "4a", 0, 0, 0.25], ["K", "4d", 0.5, 0, 0], ["Au", "8g", 0, 0.3633, 0.25], ["S", "8j", 0.0669, 0.161, 0], ["S", "16k", 0.2006, 0.3608, 0.1493], ["S", "16k", 0.2086, 0.1795, 0.1072]], "relaxed_in": "r²SCAN", "starting_structure": "a measured one from the Crystallography Open Database", "slab": {"atoms": 84, "thickness_A": 20.0, "surface_cell": {"a": 10.41, "b": 10.41, "gamma": 97.1}}}, "values": {"surface_energy_J_per_m2": 0.15, "ionisation_energy_eV": 5.15, "electron_affinity_eV": 3.17, "ionisation_energy_hse06_eV": 5.52, "electron_affinity_hse06_eV": 2.9, "gap_at_face_eV": 1.98, "tensile_surface_stress_averaged_over_directions_N_per_m": 0.1, "outer_atoms_move_out_from_slab_middle_A": {"S": 0.11}}, "ground_state": {"method": "r²SCAN", "program": "dft", "energy_above_hull_meV_per_atom": 0, "magnetic_order": "none"}, "notes_on_the_results": {"notes": ["The face is weakly bound and r²SCAN lacks long-range dispersion forces, so its surface energy may be too low."]}, "run_times": {"this_property": ["The learned potential PET-OMat, first guess at the structure, which DFT may not use (28 atoms): 10 s on 4 vCPUs (Intel Xeon).", "The learned potential PET-OMat, screening and relaxations of candidate slabs, 3 runs (at most 128 atoms): from 89 s (1 face) to 14 min (15 faces) on 16 vCPUs, summing to 18 min.", "r²SCAN relaxation in a fixed cell, 8 runs (4 k-points, cell with vacuum): from 24 s (56 atoms, 5 steps) to 1.8 min (84 atoms, 7 steps) on 16 vCPUs (AMD EPYC), summing to 7.5 min.", "r²SCAN single point, 11 runs (cell with vacuum): from 17 s (56 atoms, 2 k-points) to 56 s (140 atoms, 4 k-points) on 16 vCPUs (AMD EPYC), summing to 5.5 min.", "r²SCAN single point, 4 runs: from 18 s (28 atoms, 16 k-points) to 43 s (56 atoms, 2 k-points, cell with vacuum) on 4 vCPUs (AMD EPYC), summing to 1.8 min.", "r²SCAN single point with band energies, 4 runs (cell with vacuum): from 92 s (84 atoms, 6 k-points, bands at 14 k-points) to 2.7 min (84 atoms, 6 k-points, bands at 17 k-points) on 16 vCPUs (AMD EPYC), summing to 8.6 min.", "r²SCAN single point with band energies, 2 runs (28 atoms, 16 k-points, bands at 1 k-point): 16 s each on 4 vCPUs (AMD EPYC).", "HSE06 single point (28 atoms, 16 k-points): 23 s on 32 vCPUs (AMD EPYC).", "HSE06 single point, 4 runs (cell with vacuum): from 63 s (56 atoms, 2 k-points) to 1.9 min (56 atoms, 4 k-points) on 16 vCPUs (AMD EPYC), summing to 5.9 min.", "Together these used 13 vCPU-hours.", "These runs were for 4 cuts of its faces together."]}}